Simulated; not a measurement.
{"formula": "Mg3Pd2Ga", "space_group": "P4/mmm", "property": "Bader charges", "method": {"name": "r²SCAN, with Bader's analysis of the density", "program": "our DFT code", "known_error": "In our tests on over 100 crystals, our DFT code's and VASP's mean charges of an element differed by 0.01 e in the median, and by about 0.3 e at most, in perchlorates, where our DFT code's match a calculation with all the electrons."}, "notes": ["A Bader charge is not an oxidation state: in a salt it's usually smaller, and in an alloy it also counts how the atoms share the space.", "Our own script averages the atoms' charges, and gives any maximum of the density on a bond between two like atoms of a non-metal or metalloid to those atoms.", "Electrons between the atoms, as in an electride, count as an atom's unless the density has a maximum there."], "values": {"mean_charges_e": {"Mg": 1.58, "Pd": -1.74, "Ga": -1.25}, "mean_basin_volumes_Å3": {"Mg": 5.8, "Pd": 27.2, "Ga": 27.5}}, "structure": {"cell": {"a": 3.185, "c": 9.782}, "sites": [["Mg", "1a", 0, 0, 0], ["Mg", "2g", 0, 0, 0.3172], ["Pd", "2h", 0.5, 0.5, 0.1626], ["Ga", "1d", 0.5, 0.5, 0.5]], "relaxed_in": "r²SCAN", "starting_structure": "a calculated one from the Alexandria database"}, "ground_state": {"method": "r²SCAN", "program": "our DFT code", "energy_above_hull_meV_per_atom": 59, "magnetic_order": "none"}, "notes_on_the_results": {"notes": ["The remaining notes are on the crystal's structure and ground state.", "The crystal lies 59 meV per atom above another structure of this formula, one built by analogy with a form of Mg₃Ni₂Ga, in space group Fd-3m."]}, "run_times": {"this_property": ["Our DFT code, r²SCAN single point with Bader charges (6 atoms, 864 k-points): 17 s on 4 vCPUs (Intel Xeon)."]}}